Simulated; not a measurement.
{"formula": "Ge(SO3)2", "space_group": "P2_1/c", "property": "point defect", "of": {"defect": "interstitial Ge"}, "method": {"name": "r²SCAN supercell at one k-point, searched from several starting structures in PBEsol, relaxed in VASP, given its energies by single points in our DFT code, corrected for its size, and set against HSE06's band edges", "program": "VASP 6.6.1 for the supercells' structures, with our DFT code for their energies, our DFT code for the band edges and the permittivity, and pydefect 0.10.1 for the correction", "known_error": "This sort of defect wasn't checked systematically, but donors' levels deeper than 0.1 eV were 0.4 eV from measured ones on average, and anion vacancies' 0.6 eV; formation energies were 0.5 eV off for Schottky and Frenkel pairs, nearly all in halides, and a like calculation of neutral oxygen vacancies was 0.8 eV off. All those tests but the oxygen vacancies' had VASP's energies for the supercells, and not our DFT code's. The cells weren't relaxed again in our DFT code, which would usually change the energies only slightly. A capture's relaxation and emission peak are more sensitive to that."}, "notes": ["Charges from +4 to 0 were calculated, in a supercell of 72 atoms whose images lie 9.8 Å apart. There, at one mean-value k-point, away from Γ, VASP relaxed 19 defect structures with PBEsol, and then, with r²SCAN, the best at each charge that the defect held. A relaxation stops, often at its first step in the second functional, once it is predicted to gain under 4 meV more in the first or 8 meV in the second, and that gain is counted. One that runs out of steps may have up to 50 meV left. The size correction (after Kumagai and Oba) uses a static permittivity of 6.0 to 8.7 by axis.", "The remaining notes are on the crystal's structure and ground state.", "The gap in r²SCAN is typically 20 to 30% too narrow, by our tests."], "values": {"host_band_gap_eV": 5.07, "stable_charges": [3, 2, 0], "further_charges_may_be_stable": true, "transition_levels": [{"charges": "+3/+2", "above_valence_band_eV": 0.22, "below_conduction_band_eV": 4.84}, {"charges": "+2/0", "above_valence_band_eV": 3.11, "below_conduction_band_eV": 1.96}], "formation_energy_with_fermi_level_at_valence_band_top_eV": {"+4": -1.24, "+3": -1.49, "+2": -1.27, "+1": 2.25, "0": 4.95}, "formation_energy_with_fermi_level_in_mid_gap_eV": 3.8, "growth_for_these_energies": {"favours_the_defect": "most", "chemical_potentials_from_elements_at_0_K_eV": {"Ge": -2.19}, "in_equilibrium_with": ["the phases into which the crystal would decompose, in its place", "elemental S", "solid GeO₂ from the Materials Project", "solid Ge(SO₄)₂ from our own calculations"]}, "unpaired_electrons": {"+3": 1, "+2": 0, "0": 0}, "capture_of_a_carrier": {"charge_before": 0, "captures": "hole", "zero_phonon_line_eV": 2.7, "relaxation_energy_eV": 1.35, "mean_phonon_energy_meV": 55, "huang_rhys_factor": 24.5, "classical_barrier_to_nonradiative_capture_eV": 0.33, "emission_peak_if_radiative_eV": 1.34, "emission_width_at_300_K_eV": 0.72}}, "structure": {"cell": {"a": 4.907, "b": 6.643, "c": 8.67, "beta": 123.88}, "sites": [["Ge", "2a", 0, 0, 0], ["S", "4e", 0.32, 0.1866, 0.8086], ["O", "4e", 0.206, 0.0934, 0.2457], ["O", "4e", 0.2771, 0.1717, 0.9733], ["O", "4e", 0.3035, 0.7152, 0.5857]], "relaxed_in": "r²SCAN", "starting_structure": "a guess, made by putting other elements into another crystal's structure, and relaxing or resizing it with learned potentials"}, "ground_state": {"method": "r²SCAN", "program": "our DFT code", "energy_above_hull_meV_per_atom": 32, "magnetic_order": "none"}, "notes_on_the_results": {"notes": ["Aligned by the mean electrostatic potential, HSE06's valence-band top lies 0.72 eV below r²SCAN's, and its conduction-band bottom 0.35 eV above r²SCAN's, whose gap is 4.00 eV with the supercell's settings. Unless it is said below, a deep level stays put while those edges move, so its depth changes by that edge's shift.", "The formation energies and levels are from single points in our DFT code with r²SCAN, at the same k-point, on the structures that VASP relaxed: the perfect cell's and the defect's at charges of +4, +3, +2, +1 and 0. The elements' energies are our DFT code's too, as the chemical potentials are. The structures, the spins, the orbitals that decide which states count and the relaxation that follows a capture are VASP's. So are r²SCAN's own gap and band edges above, and the energy by which the perfect crystal traps a carrier, which therefore compares only roughly with the energies here.", "The level (+2/0) takes more than one electron at once (negative U), and there the charge +1 lies 0.41 eV higher.", "At a charge of +2, it has 5 O at 2.26 to 2.71 Å and 2 S at 2.75 Å. At a charge of +3, with one unpaired electron and 61% of the atoms' spin on one Ge, two S and three O, it has 4 O at 2.18 to 2.50 Å. At a charge of 0, it has 2 O at 1.98 to 2.03 Å, and 3 O atoms have moved 0.7 to 0.9 Å off their sites.", "These energies put the crystal 32 meV per atom above its competing phases of other formulas, so it is taken as level with them, which narrows the chemical potentials' range or fixes them. From its element at 0 K, whatever else that would form, it costs 2.19 eV less.", "At a charge of 0 the defect can capture a hole from the valence-band top, which frees 2.70 eV. The atoms then move, by 4.2 amu^½ Å in mass-weighted distance, and give 1.35 eV to phonons, so the emission peaks at 1.34 eV. Of that relaxation, 0.31 eV is the correction for the cell's size, mostly for the ions' polarisation beyond it. The motion and its forces are only those within the cell. By the forces that set off that motion, the phonons' mean energy is 55 meV, and so the Huang–Rhys factor is 25. That makes the band 0.64 eV wide at half its height in the cold, and 0.72 eV at 300 K. The two states' parabolas cross 0.33 eV up, which is the classical barrier to capture without light. Any error in HSE06's gap passes into these energies. This capture is at the level (+1/0), 2.70 eV above the valence-band top and 2.37 eV below the conduction-band bottom. That isn't among the levels above, since the state at a charge of +1 misses being stable by 0.41 eV where it comes nearest. In that state, with one unpaired electron and 45% of the atoms' spin on one Ge, it has 2 O at 2.05 to 2.07 Å. Stiff modes rule the phonons' mean energy, so the Huang–Rhys factor is a lower bound. The hole is taken from its band's edge, though by this method it first traps itself in this crystal, by 1.32 eV, which would lower the zero-phonon line by as much. In our tests in GaN, this method's emission peaks were 0.15 to 0.9 eV too low.", "At a charge of +4 and 0 at least one starting structure didn't settle, or rearranged the whole cell, and is left out. No run was made at a negative charge, since the search stops where PBEsol shows no level of the defect's own for more electrons, so such a state isn't ruled out. That near the valence-band top, and at so high a charge, (+3/+2) may not lie in the gap at all, given the error of the correction for the cell's size.", "O₂ is taken as no richer than at 1000 K and 1 bar, and all else is at 0 K. With the Fermi level less than 0.63 eV above the valence-band top its energy is below zero, so it would form until it had pushed the Fermi level back.", "At a charge of +4, where it isn't stable, the last carriers may be the band's own, which only so small a cell holds near the defect. The size correction reaches 4.5 eV, so the energy at a charge of +4 and +3 is less sure. The level (+3/+2) lies inside r²SCAN's own valence band, and would leave the gap if it moved with that edge to HSE06's. By this method, the last hole at a charge of +3 is bound hardly more deeply, if at all, than one that traps itself in the perfect crystal, which gains 1.32 eV with its self-interaction avoided. So it may belong or pass to the host, and that charge may not be stable. Each charge's spin was chosen at a k-point that splits degenerate levels, and in PBEsol unless another came close there, so a higher one may be the true one. Only its likeliest places were calculated, so a lower one may have been missed. Only the nearest neighbours are listed, so longer bonds may be left out. HSE06 often makes so wide a gap too narrow, by a few tenths of an eV or, in the widest, by over 2 eV, so levels may lie further from one edge or both than is given, and one just inside the true gap may be missed. The edges' error also passes into the formation energies of charged states, and of those with a shallow or localised carrier."]}, "run_times": {"this_property": ["Our DFT code, r²SCAN single point (18 atoms, 48 k-points): 13 s on 4 vCPUs (Intel Xeon).", "Our DFT code, HSE06 single point with band energies (18 atoms, 24 k-points, bands at 1 k-point): 39 s on 16 vCPUs (AMD EPYC).", "Our DFT code, r²SCAN single point with band energies (18 atoms, 72 k-points, bands at 4 k-points): 13 s on 4 vCPUs (AMD EPYC).", "Our DFT code, r²SCAN DFPT Γ-point phonons, permittivity and Born charges with their ground state (18 atoms, 48 k-points, further k-points of its own for the field's response): 35 s on 16 vCPUs (AMD EPYC).", "pydefect, finite-size charge corrections, 21 runs: 2 to 4 s each on 4 vCPUs (AMD EPYC), summing to 60 s.", "Our DFT code, r²SCAN single point, 6 runs (1 k-point): from 20 s (72 atoms) to 89 s (73 atoms, spin-polarised, charged cell) on 4 vCPUs (Intel Xeon), summing to 5.3 min.", "Its runs, timed or not, include those on the perfect crystal, and any on an element, but not those behind its hull of competing phases."]}}